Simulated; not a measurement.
{"material": "amorphous SiO₂/largely crystalline HfO₂ with an oxide layer of 75% Dy and 25% Ca", "family": "dipole layers between amorphous silica and largely crystalline hafnia", "design": {"dopant": "Ca", "codopant": "Dy", "share": 75}, "added_cations_1e14_per_cm2": {"Ca": 1.81, "Dy": 5.44}, "method": "Learned potentials made this structure. NEP89 quenched the two films, and PET-MAD relaxed them, and then, with every mass set to 25 u, melted the middle of the stack at 5000 K, held it at 3200 K for 4.5 ps, cooled it to 1400 K in 9 ps and then to 100 K, and relaxed it. r²SCAN in our DFT code at 500 eV (PAW, Γ point, dipole correction) then relaxed it for up to 12 steps, towards 0.12 eV/Å. Atoms tagged 0 stayed where the potentials put them, and those tagged 2 moved as one body. The undoped stacks' and crystalline oxides' values were calculated beforehand in our DFT code, with the same PAW files. A threshold shift is the vacuum step of a blank, which is the same stack with a layer of HfO₂, less this stack's. The learned potential is poor for open 4f shells, so it melted Y in place of Dy, and only the DFT relaxation tells the two apart. There Dy is trivalent, with its 4f electrons held in the core, so their levels are left out of the gap.", "check_against_measurements": "This method missed its check: for six elements, differences between mean shifts were 0.32 V off, where 0.25 was allowed and predicting no change gives 0.44. That supports a large change's direction, and not its size. The other quantities are unchecked. No measured shift was compared for Ca. Measured with Dy alone, in other stacks: about −0.25 V from a 1 nm cap, of which an unknown share reached the interface (Van Elshocht et al., Journal of Vacuum Science and Technology B 27, 209, 2009).", "limits": "There is no silicon channel, gate metal or fixed charge, and the layer was put at the interface by hand. The potentials have no explicit long-range electrostatics. PET-MAD's energies favour large dipoles more than r²SCAN's do, so it probably exaggerates differences between layers. The slab's free faces can set its gap. The melt's height is fixed by an assumed volume for each oxide, which the added thickness mostly repeats.", "note": "This is one small glass. Its step scatters from glass to glass by 0.6 to 1.2 V, depending on the layer, so only the mean of many is a prediction. A state's shares are as our DFT code divides it among the atoms, and another division would give other shares.", "caution": "Some of these results are doubtful; see the notes after them.", "zero_of_the_shifts": "The blank only adds HfO₂ to HfO₂, which should shift nothing, yet its vacuum step lies 0.26 ± 0.05 V from that of the stack with no layer, for an unknown cause. So the zero of these shifts is unsure by about that much, and those from the blank were mostly more negative than the measured ones.", "threshold_shift_of_all_cells_V": {"mean": -0.595, "standard_error": 0.078, "cells": 128, "mean_from_the_stack_with_no_layer": -0.33}, "r2SCAN": {"vacuum_step_hafnia_less_silica_eV": -2.465, "slab_gap_eV": 3.115, "highest_filled_state_shares": {"O": 0.94, "Si": 0.04, "Hf": 0.0, "Ca": 0.01, "Dy": 0.0}, "lowest_empty_state_shares": {"O": 0.4, "Si": 0.0, "Hf": 0.6, "Ca": 0.0, "Dy": 0.0}, "threshold_shift_V": 0.972, "largest_force_left_eV_per_angstrom": 0.062, "dopants": {"Ca": {"effective_coordination_number": 4.21, "oxygen_bond_angstrom": 2.273, "share_of_its_oxygens_on_Si": 0.6, "share_of_its_oxygens_on_Hf": 0.6}, "Dy": {"effective_coordination_number": 5.14, "oxygen_bond_angstrom": 2.255, "share_of_its_oxygens_on_Si": 0.57, "share_of_its_oxygens_on_Hf": 0.57}}, "Si_O_Si_bridges": 36, "oxygens_on_one_Si": 24, "O_O_bonds": 0}, "HSE06_on_that_structure": {"vacuum_step_hafnia_less_silica_eV": -2.628, "slab_gap_eV": 4.132}, "structure_from_the_learned_potentials": {"cell_angstrom": [10.5, 10.5, 29.0], "elements": "O Si Si O O Si Si O O Si O O Si O O O O O Si O O O O O O O O O Si O O Si O O O Si Si O O O Si O O O Si O O Si O O Si Si Si O Si O O O O Si O O Si Si Si O Si Si O O O O Hf Hf O Hf Hf O O O Hf Hf O O O O O O O O O O Hf O O O Hf Hf Hf O O O O O O Hf O Hf O O O O O O O O O Hf Hf Hf O O O Hf O O O Hf O O Hf Hf Hf O O Hf O O Hf O O Hf O Hf O Ca O Ca Dy Dy O O O Dy O O O Dy O O Dy O Dy", "tags": "1000101111101001001100001010101011101111000010000101110001101010001001101211121122121222121222211212211122211212112222212111111212112122221111221111111111111111111", "positions_angstrom": [[10.249, 0.083, 9.937], [2.773, 7.508, 6.14], [5.548, 6.995, 6.944], [3.584, 1.217, 7.885], [2.602, 1.743, 10.263], [3.217, 6.475, 8.651], [10.349, 4.962, 10.689], [2.732, 3.67, 12.085], [4.685, 10.494, 9.971], [6.125, 10.083, 10.682], [7.702, 2.57, 9.374], [2.497, 7.604, 7.74], [1.748, 2.587, 11.35], [8.548, 8.969, 5.982], [0.393, 4.509, 6.719], [0.283, 5.578, 15.687], [6.854, 7.806, 7.456], [10.115, 5.268, 9.082], [3.98, 1.374, 9.478], [6.137, 8.502, 10.919], [9.142, 8.653, 8.553], [6.147, 5.694, 6.183], [2.276, 0.732, 5.753], [8.913, 0.657, 7.52], [0.535, 3.464, 10.695], [10.33, 0.14, 5.375], [1.069, 1.626, 12.449], [8.212, 4.478, 7.426], [0.592, 4.128, 16.426], [4.796, 1.503, 5.603], [9.177, 5.071, 11.786], [2.027, 4.667, 6.673], [0.905, 6.076, 11.286], [2.206, 3.861, 16.569], [5.045, 2.513, 9.992], [0.05, 9.358, 8.973], [6.255, 3.461, 9.471], [6.407, 0.439, 12.041], [10.031, 10.198, 15.816], [3.603, 10.005, 13.563], [6.69, 4.342, 6.883], [7.545, 0.778, 5.259], [4.416, 7.71, 5.988], [2.776, 3.269, 6.263], [8.949, 9.606, 14.59], [5.593, 3.934, 8.026], [2.401, 5.958, 5.705], [9.656, 5.201, 7.534], [9.346, 6.672, 6.924], [7.609, 4.432, 17.755], [8.824, 0.057, 5.988], [3.924, 3.838, 13.13], [1.749, 7.388, 10.896], [0.94, 8.264, 9.837], [1.202, 10.078, 6.08], [2.55, 5.073, 8.161], [4.798, 6.534, 8.305], [2.249, 8.186, 12.193], [6.6, 4.783, 10.254], [6.364, 1.635, 6.016], [9.741, 10.268, 13.34], [6.475, 1.238, 7.598], [7.421, 3.68, 16.218], [3.366, 1.736, 6.37], [7.773, 1.135, 8.582], [0.888, 9.844, 7.671], [3.05, 8.476, 13.587], [8.456, 7.984, 7.248], [6.737, 3.186, 5.771], [5.078, 4.817, 12.618], [7.405, 0.039, 9.718], [1.851, 8.677, 5.487], [4.396, 3.238, 19.636], [4.44, 2.103, 23.315], [3.139, 1.853, 18.994], [7.837, 3.34, 19.628], [0.781, 8.62, 19.517], [2.689, 0.955, 23.739], [4.45, 6.95, 18.944], [9.594, 8.17, 17.954], [2.687, 10.021, 22.212], [6.192, 10.019, 22.21], [1.842, 8.625, 14.684], [4.44, 3.356, 21.733], [2.584, 1.26, 15.871], [6.192, 8.646, 23.68], [9.69, 8.646, 23.691], [7.951, 8.608, 21.728], [9.277, 7.987, 14.696], [2.688, 6.208, 23.74], [6.275, 9.579, 19.998], [4.44, 0.632, 21.924], [9.687, 4.766, 22.216], [7.939, 5.884, 21.92], [6.191, 0.954, 23.738], [7.534, 6.914, 18.863], [8.213, 8.787, 19.48], [4.439, 7.354, 23.312], [5.392, 5.91, 14.545], [0.932, 8.608, 21.728], [7.942, 3.358, 21.731], [9.788, 9.918, 20.089], [1.069, 6.817, 18.613], [7.675, 2.117, 16.685], [0.939, 0.635, 21.923], [2.686, 4.767, 22.218], [4.438, 5.881, 21.925], [3.961, 3.006, 15.877], [6.175, 2.047, 19.241], [6.191, 3.396, 23.686], [2.718, 4.353, 20.038], [7.942, 0.635, 21.92], [9.222, 2.125, 19.035], [1.741, 9.104, 17.65], [0.938, 3.357, 21.736], [2.685, 8.647, 23.68], [6.19, 6.206, 23.739], [7.942, 2.102, 23.314], [6.19, 4.768, 22.215], [5.991, 5.841, 18.178], [4.441, 8.606, 21.728], [4.566, 10.008, 17.998], [0.801, 1.061, 18.176], [6.244, 0.715, 17.758], [9.714, 7.347, 20.279], [2.646, 9.582, 20.053], [6.115, 4.579, 20.052], [7.941, 7.354, 23.311], [4.576, 4.173, 17.851], [9.685, 3.394, 23.69], [9.532, 1.175, 17.193], [2.625, 0.38, 17.641], [0.936, 7.355, 23.313], [10.357, 2.711, 16.082], [9.686, 6.202, 23.741], [9.69, 10.016, 22.214], [9.689, 0.951, 23.741], [0.937, 5.882, 21.925], [4.456, 8.784, 19.607], [5.912, 3.935, 15.62], [5.188, 1.372, 16.212], [9.628, 6.133, 18.757], [2.689, 3.397, 23.691], [0.939, 2.101, 23.318], [7.43, 10.083, 14.811], [9.276, 1.001, 11.524], [7.985, 10.294, 17.953], [2.716, 5.54, 18.103], [0.901, 2.855, 19.508], [6.01, 6.43, 11.368], [6.949, 6.44, 13.442], [9.427, 4.59, 20.112], [4.208, 7.391, 13.873], [9.026, 5.875, 13.825], [0.275, 4.435, 18.023], [3.613, 4.631, 14.569], [5.715, 6.55, 16.394], [5.544, 0.46, 13.972], [4.319, 2.403, 13.835], [3.139, 6.786, 10.224], [1.343, 0.364, 14.154], [8.363, 4.373, 15.161], [0.456, 7.916, 16.214]]}, "structure_after_r2SCAN": {"cell_angstrom": [10.5, 10.5, 29.0], "elements": "O Si Si O O Si Si O O Si O O Si O O O O O Si O O O O O O O O O Si O O Si O O O Si Si O O O Si O O O Si O O Si O O Si Si Si O Si O O O O Si O O Si Si Si O Si Si O O O O Hf Hf O Hf Hf O O O Hf Hf O O O O O O O O O O Hf O O O Hf Hf Hf O O O O O O Hf O Hf O O O O O O O O O Hf Hf Hf O O O Hf O O O Hf O O Hf Hf Hf O O Hf O O Hf O O Hf O Hf O Ca O Ca Dy Dy O O O Dy O O O Dy O O Dy O Dy", "tags": "1000101111101001001100001010101011101111000010000101110001101010001001101211121122121222121222211212211122211212112222212111111212112122221111221111111111111111111", "positions_angstrom": [[10.254, 0.065, 9.955], [2.773, 7.508, 6.14], [5.548, 6.995, 6.944], [3.584, 1.217, 7.885], [2.556, 1.586, 10.262], [3.217, 6.475, 8.651], [10.32, 4.822, 10.636], [2.445, 3.576, 11.968], [4.678, 10.447, 9.906], [6.099, 10.039, 10.636], [7.664, 2.556, 9.401], [2.497, 7.604, 7.74], [1.564, 2.412, 11.236], [8.548, 8.969, 5.982], [0.393, 4.509, 6.719], [-0.15, 5.389, 15.483], [6.854, 7.806, 7.456], [10.115, 5.268, 9.082], [3.952, 1.329, 9.468], [6.1, 8.46, 10.875], [9.142, 8.653, 8.553], [6.147, 5.694, 6.183], [2.276, 0.732, 5.753], [8.913, 0.657, 7.52], [0.402, 3.286, 10.503], [10.33, 0.14, 5.375], [0.859, 1.498, 12.358], [8.212, 4.478, 7.426], [0.137, 3.924, 16.199], [4.796, 1.503, 5.603], [9.162, 4.873, 11.741], [2.027, 4.667, 6.673], [0.903, 5.919, 11.211], [1.751, 3.681, 16.354], [4.984, 2.498, 9.979], [0.05, 9.358, 8.973], [6.211, 3.446, 9.483], [6.322, 0.411, 11.993], [9.683, 9.988, 15.69], [3.353, 9.872, 13.542], [6.69, 4.342, 6.883], [7.545, 0.778, 5.259], [4.416, 7.71, 5.988], [2.776, 3.269, 6.263], [8.618, 9.458, 14.434], [5.593, 3.934, 8.026], [2.401, 5.958, 5.705], [9.656, 5.201, 7.534], [9.346, 6.672, 6.924], [7.212, 4.285, 17.595], [8.824, 0.057, 5.988], [3.626, 3.734, 13.009], [1.652, 7.286, 10.847], [0.893, 8.177, 9.777], [1.202, 10.078, 6.08], [2.55, 5.073, 8.161], [4.798, 6.534, 8.305], [2.017, 8.121, 12.158], [6.516, 4.764, 10.295], [6.364, 1.635, 6.016], [9.433, 10.159, 13.225], [6.475, 1.238, 7.598], [7.023, 3.526, 16.062], [3.366, 1.736, 6.37], [7.773, 1.135, 8.582], [0.888, 9.844, 7.671], [2.799, 8.347, 13.565], [8.456, 7.984, 7.248], [6.737, 3.186, 5.771], [4.784, 4.704, 12.497], [7.406, 0.025, 9.714], [1.851, 8.677, 5.487], [3.92, 3.053, 19.436], [3.959, 1.874, 23.111], [2.667, 1.667, 18.827], [7.372, 3.132, 19.426], [0.298, 8.39, 19.332], [2.208, 0.726, 23.535], [3.962, 6.765, 18.706], [9.065, 7.93, 17.73], [2.206, 9.791, 22.008], [5.711, 9.79, 22.006], [1.58, 8.457, 14.646], [3.958, 3.127, 21.529], [2.181, 1.098, 15.735], [5.71, 8.417, 23.476], [9.209, 8.416, 23.487], [7.469, 8.379, 21.525], [8.935, 7.839, 14.487], [2.206, 5.978, 23.536], [5.795, 9.372, 19.802], [3.958, 0.402, 21.72], [9.206, 4.536, 22.012], [7.458, 5.655, 21.716], [5.709, 0.725, 23.534], [7.03, 6.709, 18.742], [7.727, 8.576, 19.256], [3.958, 7.124, 23.108], [5.131, 5.754, 14.396], [0.45, 8.378, 21.525], [7.461, 3.129, 21.528], [9.315, 9.69, 19.883], [0.562, 6.619, 18.345], [7.248, 1.965, 16.533], [0.457, 0.406, 21.719], [2.205, 4.538, 22.014], [3.957, 5.652, 21.722], [3.552, 2.863, 15.721], [5.694, 1.858, 19.042], [5.71, 3.166, 23.482], [2.241, 4.177, 19.836], [7.46, 0.405, 21.716], [8.748, 1.912, 18.854], [1.236, 8.942, 17.512], [0.457, 3.127, 21.532], [2.204, 8.418, 23.476], [5.708, 5.977, 23.535], [7.46, 1.872, 23.11], [5.708, 4.539, 22.011], [5.526, 5.657, 17.988], [3.959, 8.377, 21.525], [4.089, 9.832, 17.82], [0.334, 0.915, 17.98], [5.784, 0.513, 17.578], [9.245, 7.116, 20.07], [2.172, 9.36, 19.871], [5.639, 4.369, 19.861], [7.46, 7.124, 23.107], [4.098, 4.002, 17.656], [9.204, 3.164, 23.486], [9.081, 0.983, 16.99], [2.15, 0.206, 17.482], [0.455, 7.125, 23.109], [9.909, 2.507, 15.847], [9.205, 5.973, 23.537], [9.208, 9.786, 22.01], [9.208, 0.721, 23.537], [0.456, 5.653, 21.721], [3.977, 8.583, 19.399], [5.512, 3.8, 15.515], [4.785, 1.223, 16.045], [9.122, 5.919, 18.535], [2.208, 3.167, 23.487], [0.457, 1.872, 23.114], [7.117, 9.953, 14.714], [9.054, 0.948, 11.446], [7.529, 10.103, 17.765], [2.225, 5.356, 17.885], [0.404, 2.697, 19.304], [5.621, 6.407, 11.218], [6.636, 6.32, 13.255], [8.982, 4.362, 19.914], [3.955, 7.255, 13.782], [8.695, 5.72, 13.657], [-0.214, 4.219, 17.792], [3.281, 4.518, 14.44], [5.43, 6.437, 16.24], [5.273, 0.371, 13.84], [4.005, 2.287, 13.694], [3.137, 6.769, 10.239], [1.031, 0.18, 14.018], [7.937, 4.212, 14.979], [0.043, 7.723, 16.05]]}, "notes_on_the_results": {"known_limit": "Where our DFT code holds a lanthanide's 4f shell in the core, it uses pslibrary's PAW files with an added f projector. That projector was set by agreement with VASP, so a repeat in VASP isn't wholly independent. "}, "run_times": ["melt and quench of 2 cells with the learned potential PET-MAD, 64 runs (163 atoms): 2,611 to 8,496 s each on 4 vCPUs (AMD EPYC, Intel Xeon).", "r²SCAN relaxation in our DFT code, 128 runs (163 atoms): 133 to 1,072 s each on 16 vCPUs (AMD EPYC, Intel Xeon).", "HSE06 single point in our DFT code, 4 runs (163 atoms): 507 to 1,267 s each on 16 vCPUs (AMD EPYC, Intel Xeon)."]}